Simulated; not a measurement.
{"formula": "Zr2Pt2Au", "space_group": "P4/mbm", "property": "orbital make-up of the electronic states", "method": {"name": "r²SCAN, with Löwdin's projections of the states", "program": "our DFT code", "known_error": "In our tests on 61 crystals, our DFT code and VASP agreed within 0.05 eV on a centre and 1 point on a share nine times in ten, but another choice of orbitals often changes a share by 10 to 60% of itself, and typically moves a centre by 0.1 eV, or by 0.3 for an early metal's d and 0.7 for a metal's p."}, "notes": ["Our DFT code projects the states on free atoms' orbitals, made orthogonal by Löwdin's method, and our own script averages over energy, so counts and shares are approximate.", "A shell's centre is the mean energy of the middle 80% of its filled states, over all its element's atoms, and its marks are the means around their 10% and 90% points. Its count includes its share of the bonds, so a formally empty shell has one too.", "Energies are from the Fermi level, and states are counted down to −12 eV, or −17 for Zr 4d. A shell may have gaps between its marks, so its centre is a mean and needn't be a level. Weight in a distant band can pull a mark far out, and the centre too.", "Densities of states are of both spins, and are converged to about 5%, except beside narrow peaks and in dips. Those at the Fermi level are averaged over about 0.1 eV, so beside a steep edge they take in its tail.", "The rest of the states lies in shells that aren't named, such as most elements' outer s, or in no orbital, as between the atoms. Most metals' empty p shells aren't projected on, so their neighbours' counts and shares take in part of that weight.", "These states are calculated without spin–orbit coupling, which would split Au 5d and Pt 5d."], "structure": {"cell": {"a": 7.493, "c": 3.355}, "sites": [["Zr", "4g", 0.1707, 0.6707, 0], ["Pt", "4h", 0.3695, 0.8695, 0.5], ["Au", "2b", 0, 0, 0.5]], "relaxed_in": "r²SCAN", "starting_structure": "a calculated one from the Alexandria database"}, "values": {"filled_shells": {"Zr 4d": {"electrons_per_atom": 3.0, "centre_eV": -3.01, "lower_mark_eV": -5.9, "upper_mark_eV": -0.4}, "Pt 5d": {"electrons_per_atom": 8.9, "centre_eV": -4.08, "lower_mark_eV": -5.7, "upper_mark_eV": -2.4}, "Au 5d": {"electrons_per_atom": 9.6, "centre_eV": -4.58, "lower_mark_eV": -5.7, "upper_mark_eV": -2.9}}, "states_at_the_fermi_level_per_eV_per_atom": 0.61, "mean_states_per_eV_per_atom_in_ranges_from_the_fermi_level": {"−1.5 to 0 eV": 0.49, "−0.3 to 0 eV": 0.57, "0 to 0.3 eV": 0.74, "0 to 1.5 eV": 0.67}, "shares_at_the_fermi_level_percent": {"Zr 4d": 61, "Pt 5d": 12, "Au 5d": 5, "the rest": 23}, "states_at_the_fermi_level_per_eV_per_atom_of_its_element": {"Zr 4d": 0.93, "Pt 5d": 0.18, "Au 5d": 0.14}}, "ground_state": {"method": "r²SCAN", "program": "our DFT code", "energy_above_hull_meV_per_atom": 81, "magnetic_order": "none"}, "notes_on_the_results": {"notes": ["Within 1.5 eV of the Fermi level the density of states, per eV and atom and averaged over about 0.1 eV, is highest (0.87) at +1.05 eV. Within 1.5 eV of the Fermi level it is lowest (0.32) at −1.30 eV."]}, "run_times": {"this_property": ["Our DFT code, r²SCAN single point with density of states (10 atoms, 275 k-points, 1,620-point k-mesh for the density of states): 20 s on 16 vCPUs (AMD EPYC)."]}}